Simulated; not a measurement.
{"formula": "Co3B", "space_group": "Pnma", "property": "surface energy and work function", "of": {"face": "(0 1 0)", "terminations": ["Co, with Co at 0.78 Å beneath it as cut", "CoB, with Co at 1.25 Å beneath it as cut"]}, "method": {"name": "r²SCAN on a slab", "program": "dft", "known_error": "In our r²SCAN tests on four faces of Fe and Ni, work functions were 0.25 to 1.0 eV too low, and Fe's mean surface energy matched measurement; other magnets' are untested."}, "notes": ["The slab was started in the crystal's magnetic order, and no other was tried at the face.", "The surface stress is rough: in our test on one face of a metal, it went from 0.8 to 1.9 N/m with the mesh and the thickness.", "The moments are sizes, for each element's outermost atoms, however deep those lie. Each is within a sphere whose radius is about 0.4 of its atom's shortest bond, so a change in that bond at the face changes the value by that alone.", "The cut breaks 53.3 Co–Co (2.48 to 2.72 Å) and 26.7 Co–B (2.03 to 2.26 Å) bonds per nm², for the two new faces together.", "The slab's two sides differ, so its energy and stress are their means, and any pair of numbers is in the order of the terminations.", "The slab is bare and stoichiometric. A learned potential (PET-OMat) chose its cut and starting positions, from which r²SCAN relaxed it, with its middle held. A reconstruction may have been missed, and no other thickness was tried.", "The remaining notes are on the crystal's structure and ground state.", "r²SCAN puts the magnetic metals Cr, Fe and Co too low in energy beside many of their compounds, so one that has been made can seem unstable, most of all where that element is among its competing phases.", "r²SCAN can give a metal moments that are too large, or that the real one lacks, and can choose the wrong order."], "structure": {"cell": {"a": 5.11, "b": 6.571, "c": 4.403}, "sites": [["Co", "4c", 0.0229, 0.25, 0.1345], ["Co", "8d", 0.1837, 0.0594, 0.6507], ["B", "4c", 0.3801, 0.25, 0.9392]], "relaxed_in": "r²SCAN", "starting_structure": "a measured one from the Crystallography Open Database", "slab": {"atoms": 32, "thickness_A": 13.1, "surface_cell": {"a": 4.4, "b": 5.11, "gamma": 90.0}}}, "values": {"mean_surface_energy_J_per_m2": 2.85, "work_function_eV": [4.58, 4.77], "mean_tensile_surface_stress_averaged_over_directions_N_per_m": 1.8, "outer_atoms_move_out_from_slab_middle_A": [{"Co": -0.09}, {"Co": -0.09, "B": -0.13}], "moment_within_spheres_of_topmost_atoms_μB": [{"Co": 2.09}, {"Co": 1.61}], "their_moment_within_spheres_in_the_crystal_μB": [{"Co": 1.52}, {"Co": 1.5}]}, "ground_state": {"method": "r²SCAN", "program": "dft", "energy_above_hull_meV_per_atom": 36, "magnetic_order": "ferromagnetic"}, "notes_on_the_results": {"notes": ["Another cut of this face gives 2.87 J/m², as the mean of its two sides."]}, "run_times": {"this_property": ["The learned potential PET-OMat, first guess at the structure, which DFT may not use (16 atoms): 8 s on 4 vCPUs (AMD EPYC).", "The learned potential PET-OMat, screening and relaxations of candidate slabs, 3 runs (at most 96 atoms): from 83 s (1 face) to 3.9 min (12 faces) on 16 vCPUs (AMD EPYC), summing to 6.7 min.", "r²SCAN relaxation in a fixed cell, 4 runs (spin-polarised, cell with vacuum): from 2.3 min (32 atoms, 72 k-points, 5 steps) to 10 min (64 atoms, 40 k-points, 7 steps) on 16 vCPUs, summing to 21 min.", "r²SCAN single point, 8 runs (spin-polarised): from 40 s (16 atoms, 1,430 k-points) to 5.3 min (64 atoms, 77 k-points, cell with vacuum) on 16 vCPUs (AMD EPYC), summing to 18 min.", "Together these used 12 vCPU-hours.", "These runs were for 4 cuts of its faces together."]}}